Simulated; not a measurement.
{"formula": "Na2Li2OsO6", "space_group": "P-31m", "property": "Mössbauer parameters", "of": {"nucleus": "189Os"}, "method": {"name": "r²SCAN", "program": "dft", "known_error": "These runs use's own PAW data, which differ from the ground state's."}, "notes": ["The parameters are for atoms at rest. Velocities are for the γ ray of 36.2 keV. The coupling is eQVzz, for the ground level's tabulated quadrupole moment Q of +860 mb (Stone, IAEA, INDC(NDS)-0833, 2021).", "The isomer shift is against a source of ¹⁸⁹Ir, from the density at the nucleus by a straight line that is fitted to the measured shifts of 5 sites. So few sites, none of them in an alloy, make the known error itself unsure, and three of them are complex ions, which we calculated in salts of our own choice. We haven't compared this nucleus's calculated couplings with measured ones.", "Spin–orbit coupling is left out, which can move the gradients at and beside Os. In our tests it moved some heavy elements' by next to nothing, and Bi's in Bi₂Se₃ by over half.", "The remaining notes are on the crystal's structure and ground state.", "The gap in r²SCAN is typically 20 to 30% too narrow, by our tests."], "structure": {"cell": {"a": 5.036, "c": 5.302}, "sites": [["Na", "2c", "1/3", "2/3", 0], ["Li", "2d", "1/3", "2/3", 0.5], ["Os", "1b", 0, 0, 0.5], ["O", "6k", 0.3024, 0, 0.3014]], "relaxed_in": "r²SCAN", "starting_structure": "a calculated one from the Alexandria database"}, "values": {"sites": {"Os": {"isomer_shift_mm_per_s": -2.79, "quadrupole_coupling_mm_per_s": 1.41, "Vzz_1e21_V_per_m2": 1.98, "asymmetry": 0, "Vzz_axis": "along c"}}}, "ground_state": {"method": "r²SCAN", "program": "dft", "energy_above_hull_meV_per_atom": 11, "magnetic_order": "none"}, "notes_on_the_results": {"notes": ["By Löwdin's projections in the DFT code, Os's d orbitals hold 5.36 electrons, and dxy + dx²−y² − (dxz + dyz)/2 − dz² is 0.00, with z along the axis of Vzz. These counts move charge from anions to cations, so they compare only between sites with like neighbours, and to about 0.03 electron. A positive imbalance makes Vzz more positive, but uneven p orbitals, which aren't counted, often outweigh it."]}, "run_times": {"this_property": ["r²SCAN single point with electric field gradients (11 atoms, 448 k-points): 20 s on 4 vCPUs (Intel Xeon).", "r²SCAN single point (11 atoms, 448 k-points): 11 s on 4 vCPUs (Intel Xeon).", "Together these used 2.1 vCPU-minutes."]}}